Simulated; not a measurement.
{"formula": "SrF2", "space_group": "Fm-3m", "property": "Seebeck coefficient against doping and temperature", "of": {"carriers": "electrons"}, "method": {"name": "Boltzmann equation at a constant relaxation time, on r²SCAN's bands with spin–orbit coupling", "program": "The DFT code and BoltzTraP2 26.3.1", "known_error": "In our only tests with gaps over 1 eV in r²SCAN, on three oxides and TiCoSb, whose gaps reach 2.2 eV, it fell short of all 14 measured coefficients, typically by a third."}, "notes": ["BoltzTraP2 interpolated the bands from 142 k-points that symmetry leaves distinct, and misses further points near the edges by about 2 meV.", "Each mass is that of one parabolic band with as many electrons and the same conductivity or Seebeck coefficient.", "While one sign of carrier conducts, the coefficient depends on how the relaxation time changes with energy, and not on its length. The second set of values has scattering in proportion to the density of states, which in doped crystals missed measurements by more, nearly always falling short, and sometimes had the wrong sign.", "The highest power factor is sought among the dopings of 10¹⁷ to 10²¹ per cm³ that give the coefficient the carriers' own sign, and leave the Fermi level within 0.5 eV of the gap.", "Doping only moves the Fermi level in the static crystal's bands, which is crude at 10²¹ per cm³. Phonon drag and polarons are left out, and whether the crystal can be so doped or so heated isn't calculated.", "The remaining notes are on the crystal's structure and ground state.", "The gap of a halide in r²SCAN is typically 25 to 35% too narrow, by our tests."], "caution": "Some of these results are doubtful; see the notes after them.", "structure": {"cell": {"a": 5.791}, "sites": [["Sr", "4a", 0, 0, 0], ["F", "8c", 0.25, 0.25, 0.25]], "relaxed_in": "r²SCAN", "starting_structure": "a calculated one from the Materials Project"}, "values": {"net_doping_per_cm3": [1e+18, 1e+19, 1e+20, 1e+21], "seebeck_coefficient_microvolt_per_K": {"300 K": [-412, -220, -72, null], "600 K": [-501, -306, -129, null], "900 K": [-554, -357, -172, null]}, "seebeck_coefficient_with_scattering_by_density_of_states_microvolt_per_K": {"300 K": [-363, -177, -48, null], "600 K": [-454, -260, -94, null], "900 K": [-506, -310, -130, null]}, "conductivity_over_relaxation_time_1e18_per_ohm_m_s": {"300 K": [0.053, 0.52, 5.1, null], "600 K": [0.052, 0.52, 5.0, null], "900 K": [0.051, 0.51, 5.0, null]}, "fermi_level_above_the_conduction_band_bottom_eV": {"300 K": [-0.06, 0.01, 0.14, null], "600 K": [-0.17, -0.05, 0.13, null], "900 K": [-0.31, -0.12, 0.1, null]}, "conductivity_mass_in_electron_masses": {"300 K": [0.54, 0.54, 0.55, null], "600 K": [0.55, 0.55, 0.56, null], "900 K": [0.56, 0.56, 0.57, null]}, "seebeck_mass_in_electron_masses": {"300 K": [0.53, 0.53, 0.53, null], "600 K": [0.53, 0.53, 0.54, null], "900 K": [0.53, 0.54, 0.54, null]}, "highest_power_factor_over_relaxation_time_1e10_W_per_m_K2_s": {"300 K": 3.0, "600 K": 8.4, "900 K": 15}, "doping_at_that_power_factor_per_cm3": {"300 K": 3e+19, "600 K": 1e+20, "900 K": 2e+20}, "seebeck_coefficient_at_that_power_factor_microvolt_per_K": {"300 K": -131, "600 K": -132, "900 K": -135}, "gap_of_these_bands_eV": 7.6}, "ground_state": {"method": "r²SCAN", "program": "dft", "energy_above_hull_meV_per_atom": 0, "magnetic_order": "none"}, "notes_on_the_results": {"notes": ["The bands have a gap of 7.60 eV, against a gap of 7.60 eV without spin–orbit coupling.", "Within 0.3 eV of their bottom, the conduction bands have minima at Γ (one valley).", "A null Seebeck coefficient at one doping is where the Fermi level would lie over 0.5 eV beyond the gap, which wasn't calculated.", "The remaining notes are on the crystal's structure and ground state.", "The crystal's relaxation began in space group Pnma with 12 atoms in the primitive cell, and ended within 0.03 Å of the higher symmetry of space group Fm-3m."]}, "run_times": {"this_property": ["r²SCAN+SOC single point with band energies, 3 runs (3 atoms, 6×6×6 k-mesh): from 6 s (bands at 35 k-points) to 10 s (bands at 133 k-points) on 4 vCPUs (AMD EPYC), summing to 22 s.", "BoltzTraP2, band interpolation and Boltzmann transport (3 atoms, 6 bands, 142 irreducible k-points): 12 s on 4 vCPUs (AMD EPYC).", "BoltzTraP2, band interpolation and search for valleys (3 atoms, 6 bands, 142 irreducible k-points): 6 s on 4 vCPUs (AMD EPYC).", "Together these used 2.7 vCPU-minutes."]}}